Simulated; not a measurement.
{"formula": "AuBi2", "space_group": "Fm-3m", "property": "Bader charges", "method": {"name": "r²SCAN+rVV10, with Bader's analysis of the density", "program": "our DFT code", "known_error": "In our tests on over 100 crystals, our DFT code's and VASP's mean charges of an element differed by 0.01 e in the median, and by about 0.3 e at most, in perchlorates, where our DFT code's match a calculation with all the electrons."}, "notes": ["A Bader charge is not an oxidation state: in a salt it's usually smaller, and in an alloy it also counts how the atoms share the space.", "Our own script averages the atoms' charges, and gives any maximum of the density on a bond between two like atoms of a non-metal or metalloid to those atoms.", "Electrons between the atoms, as in an electride, count as an atom's unless the density has a maximum there.", "The values leave out spin–orbit coupling."], "values": {"mean_charges_e": {"Au": -0.72, "Bi": 0.36}, "mean_basin_volumes_Å3": {"Au": 25.6, "Bi": 29.8}}, "structure": {"cell": {"a": 6.987}, "sites": [["Au", "4a", 0, 0, 0], ["Bi", "8c", 0.25, 0.25, 0.25]], "relaxed_in": "r²SCAN+rVV10", "starting_structure": "a calculated one from the Alexandria database"}, "ground_state": {"method": "r²SCAN+rVV10", "program": "our DFT code", "energy_above_hull_meV_per_atom": 34, "magnetic_order": "none"}, "notes_on_the_results": {"notes": ["The remaining notes are on the crystal's structure and ground state.", "Another structure of this formula, one built by analogy with a form of AuSb₂, in space group Pa-3, lies 34 meV per atom below the crystal."]}, "run_times": {"this_property": ["Our DFT code, r²SCAN+rVV10 single point with Bader charges (3 atoms, 14×14×14 k-mesh): 11 s on 4 vCPUs (AMD EPYC)."]}}